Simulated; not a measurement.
{"formula": "SrAcTcN4", "space_group": "P2_1/m", "property": "effective masses", "method": {"name": "r²SCAN without spin–orbit coupling or phonons, as the bare bands' conductivity masses, averaged over each edge's carriers at 300 K", "program": "The DFT code and BoltzTraP2 26.3.1"}, "notes": ["A carrier's mass is the harmonic mean over directions.", "The distance to the next band is the least at one k-point, among the states within 0.1 eV of the edge.", "Coordinates of k are in the reciprocal axes of the conventional cell.", "The remaining notes are on the crystal's structure and ground state.", "The gap in r²SCAN is typically 20 to 30% too narrow, by our tests."], "caution": "Some of these results are doubtful; see the notes after them.", "structure": {"cell": {"a": 6.101, "b": 5.793, "c": 7.428, "beta": 105.4}, "sites": [["Sr", "2e", 0.2298, 0.25, 0.4473], ["Ac", "2e", 0.2784, 0.25, 0.9611], ["Tc", "2e", 0.7309, 0.25, 0.7882], ["N", "2e", 0.8831, 0.25, 0.0321], ["N", "2e", 0.9399, 0.25, 0.6566], ["N", "4f", 0.4537, 0.5029, 0.254]], "relaxed_in": "r²SCAN", "starting_structure": "a calculated one from the Alexandria database"}, "values": {"electron_mass_mₑ": 1.4, "electron_masses_by_direction_mₑ": {"along b": 0.93, "along c": 1.1, "normal to the bc plane": 4.5}, "electron_density_of_states_mass_mₑ": 1.9, "effective_density_of_conduction_states_at_300_K_per_cm3": 6.5e+19, "conduction_bottom_at": "Γ", "distance_to_the_next_conduction_band_eV": 0.6, "hole_mass_mₑ": 4.7, "hole_masses_by_direction_mₑ": {"along b": 3.2, "at 3° from a": 4.7, "at 3° from the normal to the ab plane": 9.3}, "hole_density_of_states_mass_mₑ": 9.9, "effective_density_of_valence_states_at_300_K_per_cm3": 7.9e+20, "valence_top_at": "near k = (0.5, 0.22, 0.01)", "distance_to_the_next_valence_band_eV": 0.0}, "ground_state": {"method": "r²SCAN", "program": "dft", "energy_above_hull_meV_per_atom": 0, "magnetic_order": "none"}, "notes_on_the_results": {"on_the_method": {"known_error": "We have no test on bands as narrow as its holes', whose masses depend strongly on the functional, and whose real carriers often hop as small polarons, while in our tests the electrons' masses of 12 semiconductors were 8% off HSE06's."}}, "run_times": {"this_property": ["r²SCAN single point with band energies, 6 runs (14 atoms, 36 k-points): from 8 s (bands at 63 k-points) to 29 s (bands at 288 k-points) on 16 vCPUs (AMD EPYC), summing to 1.9 min.", "r²SCAN single point with band energies (14 atoms, 36 k-points, bands at 1 k-point): 15 s on 4 vCPUs (AMD EPYC).", "BoltzTraP2, band interpolation and Boltzmann transport (14 atoms, 6 bands, 724 irreducible k-points): 32 s on 4 vCPUs (AMD EPYC).", "Together these used 34 vCPU-minutes."]}}